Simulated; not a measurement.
{"formula": "PdSi3P4", "space_group": "I-42m", "property": "Raman spectrum", "method": {"name": "harmonic modes at Γ, from force constants, Born charges and Raman tensors by perturbation theory in r²SCAN, with Placzek's formula for a powder's areas at 532 nm and 300 K, off resonance", "program": "The DFT code, with our own scripts for the modes, their symmetries and their areas", "known_error": "In our tests on 40 insulators, half of 110 measured Raman lines were met within 1.4%, and nine in ten within 7%; the line of largest area was the one that is measured strongest in 8 of 10 crystals (whose spectra we took from memory), and no efficiency was set against a measured one."}, "notes": ["Strongest means of largest area. Widths aren't calculated, and a narrow line may stand taller.", "Only a few kinds of bond are examined in naming a mode's motion, so it may also stretch others.", "Stability away from Γ wasn't calculated."], "caution": "Some of these results are doubtful; see the notes after them.", "values": {"lines_allowed_by_symmetry": 14, "strongest_line_cm-1": 275, "strongest_line_percent_of_area": 45, "strongest_line_efficiency_1e-9_per_cm_per_sr": 26000, "total_efficiency_1e-9_per_cm_per_sr": 58000, "lines": [{"frequency_cm-1": 106, "symmetry": "E", "area_percent_of_strongest": 33, "kinetic_energy_and_motion": "Pd 42%, P 33%, Si 25%"}, {"frequency_cm-1": 144, "symmetry": "B2", "area_percent_of_strongest": "<1", "kinetic_energy_and_motion": "Pd 54%, Si 24%, P 22%"}, {"frequency_cm-1": 191, "symmetry": "B1", "area_percent_of_strongest": 30, "kinetic_energy_and_motion": "Si 62%, P 38%"}, {"frequency_cm-1": 202, "symmetry": "E", "area_percent_of_strongest": 6, "kinetic_energy_and_motion": "Si 51%, P 46%"}, {"frequency_cm-1": 275, "symmetry": "E", "area_percent_of_strongest": 100, "kinetic_energy_and_motion": "P 50%, Si 30%, Pd 20%; stretches Pd–P"}, {"frequency_cm-1": 295, "symmetry": "B2", "area_percent_of_strongest": 2, "kinetic_energy_and_motion": "P 59%, Si 30%; stretches Pd–P"}, {"frequency_cm-1": 374, "symmetry": "A1", "area_percent_of_strongest": 1, "kinetic_energy_and_motion": "P 100%; stretches Pd–P"}, {"frequency_cm-1": 391, "symmetry": "A1", "area_percent_of_strongest": "<1", "kinetic_energy_and_motion": "P 100%"}, {"frequency_cm-1": 410, "symmetry": "E", "area_percent_of_strongest": "<1", "kinetic_energy_and_motion": "Si 64%, P 35%; stretches Si–P"}, {"frequency_cm-1": 443, "symmetry": "B1", "area_percent_of_strongest": 7, "kinetic_energy_and_motion": "P 62%, Si 38%; stretches Si–P"}, {"frequency_cm-1": 445, "symmetry": "E", "area_percent_of_strongest": 33, "kinetic_energy_and_motion": "P 50%, Si 49%; stretches Si–P"}, {"frequency_cm-1": 466, "symmetry": "B2", "area_percent_of_strongest": 3, "kinetic_energy_and_motion": "Si 73%, P 26%; stretches Si–P"}, {"frequency_cm-1": 493, "symmetry": "E", "area_percent_of_strongest": 5, "kinetic_energy_and_motion": "Si 53%, P 46%; stretches Si–P"}, {"frequency_cm-1": 500, "symmetry": "B2", "area_percent_of_strongest": 3, "kinetic_energy_and_motion": "P 54%, Si 46%; stretches Si–P"}], "optical_modes_by_where_symmetry_allows_them": {"Raman": "2A1 + 2B1", "Raman and infrared": "4B2 + 6E", "neither Raman nor infrared": "A2"}, "mean_electronic_permittivity": 16.47}, "structure": {"cell": {"a": 5.265, "c": 10.539}, "sites": [["Pd", "2a", 0, 0, 0], ["Si", "2b", 0, 0, 0.5], ["Si", "4d", 0, 0.5, 0.25], ["P", "8i", 0.2454, 0.2454, 0.3759]], "relaxed_in": "r²SCAN", "starting_structure": "a calculated one from the Alexandria database"}, "ground_state": {"method": "r²SCAN", "program": "dft", "energy_above_hull_meV_per_atom": 39, "magnetic_order": "none"}, "notes_on_the_results": {"notes": ["For the three strongest lines, the sites with at least 15% of the kinetic energy are: P (50%), Si2 (27%) and Pd (20%) in the E line at 275 cm⁻¹; P (50%) and Si2 (40%) in the E line at 445 cm⁻¹; Pd (42%), P (33%) and Si2 (25%) in the E line at 106 cm⁻¹. An element's sites are numbered in the structure's order.", "With a least direct gap of only 0.82 eV in r²SCAN, the Raman strengths are rough, and in our test a gap of 1.2 eV gave ZnO the wrong strongest line. They grow fast as a gap narrows, so any error in the gap shows in them, and a laser of 2.33 eV that is near the real gap, or above it, gives other strengths, by resonance.", "Polar modes are given at their transverse frequencies, with only the Raman area that is scattered within about 15 cm⁻¹ of those. Their longitudinal and oblique waves scatter at other frequencies, up to 519 cm⁻¹, and are left out of the lines, the total and the shares.", "The remaining notes are on the crystal's structure and ground state.", "In r²SCAN, a gap as narrow as this crystal's is often half the real one, or less."]}, "run_times": {"this_property": ["r²SCAN DFPT Γ-point phonons, permittivity and Born charges with their ground state (8 atoms, 147 k-points, further k-points of its own for the field's response): 41 s on 16 vCPUs (Intel Xeon).", "r²SCAN DFPT Raman tensors and χ⁽²⁾ with their ground state (8 atoms, 5×5×5 k-mesh, 13×13×13 k-mesh for the density and further k-points of its own for the field's response): 4.9 min on 16 vCPUs (AMD EPYC).", "Together these used 89 vCPU-minutes."]}}